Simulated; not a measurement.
{"formula": "GaAlAs2", "space_group": "R3m", "property": "pair of antisites", "of": {"defect": "Al and Ga on each other's sites", "charge": 0}, "method": {"name": "r²SCAN supercell, relaxed in a fixed cell", "program": "dft", "known_error": "It wasn't checked against measurement; in seven tests a larger cell changed it by up to 0.34 eV, and may change it by more where the two atoms aren't neighbours or leave their sites."}, "notes": ["Two nearby atoms of unlike elements, from among Al, As and Ga, were exchanged in a supercell of 64 atoms that repeats every 11.3 Å, and all atoms were relaxed in the fixed cell.", "Only the neutral defect was calculated, though in a crystal with a gap a charged one may cost less.", "An element's sites are numbered in the order in which the structure lists them.", "The remaining notes are on the crystal's structure and ground state.", "The gap in r²SCAN is typically 20 to 30% too narrow, by our tests."], "values": {"energy_to_exchange_two_nearby_atoms_eV": 0.0}, "structure": {"cell": {"a": 4.012, "c": 19.652}, "sites": [["Ga", "3a", 0, 0, 0], ["Al", "3a", 0, 0, 0.4995], ["As", "3a", 0, 0, 0.125], ["As", "3a", 0, 0, 0.6247]], "relaxed_in": "r²SCAN", "starting_structure": "a calculated one from the Materials Project"}, "ground_state": {"method": "r²SCAN", "program": "dft", "energy_above_hull_meV_per_atom": 3, "magnetic_order": "none"}, "notes_on_the_results": {"notes": ["The cheapest pair is Al–Ga (4.00 Å), whose exchange takes 0.00 eV.", "The mean distance to the atoms that were nearest to each site goes from 2.45 to 2.45 Å with Ga on Al's site (4 As) and from 2.46 to 2.46 Å with Al on Ga's site (4 As).", "The crystal's gap in r²SCAN is 1.34 eV, and the swap leaves no level deep in it, and no free electrons or holes.", "A learned potential (PET-OMat) gave DFT its first guesses, and found no other low minimum by pushing the atoms around this pair, leaving aside any in which it goes back. Also relaxed: Al–Ga (4.02 Å), at the same energy. Further pairs were relaxed only with that potential, which puts As2–Ga (2.46 Å), Al–As2 (2.46 Å), As1–Ga (2.46 Å) and Al–As1 (2.45 Å) higher, though it can misrank them."]}, "run_times": {"this_property": ["The learned potential PET-OMat, relaxations of a supercell with an antisite pair (64 atoms, 6 defect positions): 20 s on 16 vCPUs (Intel Xeon).", "r²SCAN relaxation in a fixed cell, 2 runs (64 atoms, 4 k-points, 3 steps): 3 s each on one H100 GPU.", "r²SCAN relaxation in a fixed cell (64 atoms, 4 k-points, 3 steps): 81 s on 16 vCPUs (Intel Xeon).", "r²SCAN single point, 6 runs: from 4 s (4 atoms, 64 k-points) to 2.0 min (64 atoms, 4 k-points, spin-polarised) on 4 vCPUs, summing to 5.7 min.", "r²SCAN single point, 2 runs (64 atoms, 3×3×3 k-mesh): 51 to 76 s each on 16 vCPUs.", "Together these used 83 vCPU-minutes and 7 s of an H100.", "Its runs, timed or not, include those on the perfect crystal."]}}